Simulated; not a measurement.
{"formula": "GeVSe3", "space_group": "P2_1/m", "property": "electric field gradients and quadrupole couplings", "method": {"name": "r²SCAN+rVV10", "program": "dft", "known_error": "In our tests on 74 crystals, none a known magnet or with a U, 83 quadrupole couplings lay typically 10% from the measured ones, but small ones can be far off, and in four salts with nearly degenerate d orbitals Fe's Mössbauer splittings were mostly 1.6 to 3 times too large."}, "notes": ["The gradients are for atoms at rest. Vzz is the tensor's principal value of largest size. A coupling is the size of eQVzz/h, for the isotope's tabulated quadrupole moment Q (Stone, IAEA, INDC(NDS)-0833, 2021). A site's number counts its element's sites in the structure's order.", "The gradients are those of the magnetic state, whose order, uneven filling of the orbitals or slight distortion can give a site a gradient or an asymmetry that the structure's symmetry forbids. Where it makes a site's atoms differ, the largest is given. An NQR line leaves out the hyperfine field of that order, which would split it.", "The remaining notes are on the crystal's structure and ground state.", "r²SCAN+rVV10 can give a metal moments that are too large, or that the real one lacks, and can choose the wrong order."], "caution": "Some of these results are doubtful; see the notes after them.", "structure": {"cell": {"a": 6.62, "b": 3.568, "c": 9.182, "beta": 89.9}, "sites": [["Ge", "2e", 0.0672, 0.25, 0.2938], ["V", "2e", 0.4291, 0.25, 0.6631], ["Se", "2e", 0.1178, 0.25, 0.8346], ["Se", "2e", 0.4106, 0.25, 0.181], ["Se", "2e", 0.7456, 0.25, 0.4938]], "relaxed_in": "r²SCAN+rVV10", "starting_structure": "a calculated one from the Alexandria database"}, "values": {"sites": {"Ge": {"Vzz_1e21_V_per_m2": 3.69, "asymmetry": 0.4, "isotope": "73Ge", "quadrupole_coupling_size_MHz": 17.5, "highest_NQR_line_MHz": 2.88}, "V": {"Vzz_1e21_V_per_m2": -4.42, "asymmetry": 0.58, "Vzz_axis": "at 73° to its shortest bond (to Se)", "isotope": "51V", "quadrupole_coupling_size_MHz": 5.56, "highest_NQR_line_MHz": 1.15}, "Se1": {"Vzz_1e21_V_per_m2": -21.6, "asymmetry": 0.07}, "Se2": {"Vzz_1e21_V_per_m2": 20.9, "asymmetry": 0.21}, "Se3": {"Vzz_1e21_V_per_m2": -5.06, "asymmetry": 0.84}}}, "ground_state": {"method": "r²SCAN+rVV10", "program": "dft", "energy_above_hull_meV_per_atom": 47, "magnetic_order": "antiferromagnetic"}, "notes_on_the_results": {"notes": ["By Löwdin's projections, V's d orbitals hold 3.73 electrons, and dxy + dx²−y² − (dxz + dyz)/2 − dz² is −0.33, with z along the axis of Vzz. These counts move charge from anions to cations, so they compare only between sites with like neighbours, and to about 0.03 electron. A positive imbalance makes Vzz more positive, but uneven p orbitals, which aren't counted, often outweigh it.", "At Ge, Se1, Se2 and Se3, a coarser mesh of k-points may change the gradient by up to a quarter, or by 0.04 × 10²¹ V/m² where it is small.", "Where the asymmetry is near 1, Vzz's sign and axis say little.", "The remaining notes are on the crystal's structure and ground state.", "The ground state's bands, in r²SCAN+rVV10, touch or overlap only slightly, and that functional can close a real gap."]}, "run_times": {"this_property": ["r²SCAN+rVV10 single point with electric field gradients, 2 runs (10 atoms, spin-polarised): 2.6 min (840 k-points) and 7.2 min (1,836 k-points) on 16 vCPUs (Intel Xeon).", "r²SCAN+rVV10 single point (10 atoms, 400 k-points, spin-polarised): 2.4 min on 16 vCPUs (Intel Xeon).", "Together these used 3.3 vCPU-hours."]}}